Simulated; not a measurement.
{"formula": "Tl2O", "space_group": "R-3m", "property": "relaxed structure and ground state", "method": {"name": "RPBE", "program": "dft", "in_general": "The crystal is relaxed with density functional theory in a plane-wave PAW code, using RPBE, a GGA functional, with spin. DFT starts from a learned potential's guess (PET-MAD or PET-OMat) where that lies near the starting structure, and from the starting structure too where the guess goes far. A few collinear magnetic orders are tried wherever a moment survives, and the relaxation keeps the starting symmetry unless such an order lowers it. All this is at 0 K, for perfectly ordered crystals, without zero-point energy, spin–orbit coupling, a Hubbard U or long-range dispersion forces.", "caveats": ["Spin–orbit coupling, which is left out, may narrow this gap. In our tests on 202 insulators with thallium, pooled over methods from PBE and r²SCAN to hybrids and G₀W₀, it took 0.15 eV off the gap in the median, and up to 1.0."]}, "caution": "Some of these results are doubtful; see the notes after them.", "values": {"volume_Å3_per_atom": 35.47, "density_g_per_cm3": 6.63, "formation_energy_eV_per_atom": -0.532, "band_gap_eV": 1.21, "least_direct_gap_eV": 1.21, "magnetic_order": "none"}, "structure": {"cell": {"a": 3.716, "c": 53.372}, "sites": [["Tl", "6c", 0, 0, 0.1117], ["Tl", "6c", 0, 0, 0.2784], ["O", "6c", 0, 0, 0.4166]], "relaxed_in": "RPBE", "starting_structure": "a measured one from the Crystallography Open Database", "before_relaxation": {"space_group": "R-3m", "cell": {"a": 3.516, "c": 37.84}, "sites": [["Tl", "6c", 0, 0, 0.123], ["Tl", "6c", 0, 0, 0.29], ["O", "6c", 0, 0, 0.417]]}}, "measured": ["Measured at an unlisted temperature: a = 3.516 Å and c = 37.840 Å (Sabrowsky, Zeitschrift für anorganische und allgemeine Chemie 381, 266, 1971; COD 1528007). The relaxed volume is 57.5% larger. In the measured cell, the relaxed fractional coordinates put the farthest atom 0.44 Å from its measured place. One Tl atom's 3 nearest O in the measured crystal lie at a mean of 2.52 Å, and in the relaxed one the same atoms lie at a mean of 2.63 Å. Either the calculation or the measurement may be at fault, since published coordinates are often much less sure than the cell."], "notes_on_the_results": {"notes": ["Relaxed Tl₂O: space group R-3m, 6 atoms in the primitive cell, 35.47 Å³ per atom, 6.63 g/cm³", "Neighbours: Tl1 has 3 O at 2.63 Å [TlO₃ trigonal pyramid]. Tl2 has 3 O at 2.63 Å [TlO₃ trigonal pyramid]. O has 6 Tl at 2.63 Å [OTl₆ octahedron]. The shortest Tl–Tl distance is 3.71 Å.", "The strongest bonds, judged by their lengths, form layers, and the shortest contact between those is Tl–Tl at 6.24 Å.", "DFT ends in this structure from a learned potential's guess, which lay near the starting structure.", "Formation energy: −0.532 eV per atom, from hcp Tl (space group P6_3/mmc) and O₂ molecules.", "Magnetism: no moments survive from a start with parallel spins.", "Band gap (RPBE): 1.21 eV, direct, at the zone-boundary point k = (0, 0.5, 1). Spin–orbit coupling, which is left out, may narrow this gap. In our tests on 202 insulators with thallium, pooled over methods from PBE and r²SCAN to hybrids and G₀W₀, it took 0.15 eV off the gap in the median, and up to 1.0. Here k is in the reciprocal axes of the conventional cell."], "on_the_method": {"caveats": ["Its layers, chains or molecules are all but unbound in this functional, so its volume probably depends on where the relaxation stopped."]}}, "run_times": {"this_calculation": ["RPBE single point (6 atoms, 100 k-points, spin-polarised): 6 s on 4 vCPUs (AMD EPYC).", "RPBE relaxation, 3 runs (6 atoms): from 8 s (121 k-points, 2 steps) to 43 s (128 k-points, 17 steps) on 4 vCPUs (AMD EPYC), summing to 61 s.", "RPBE single point with band energies, 3 runs (6 atoms, 49 k-points): from 4 s (bands at 14 k-points) to 12 s (bands at 38 k-points) on 4 vCPUs (AMD EPYC), summing to 22 s.", "Together these used 5.9 vCPU-minutes."]}}